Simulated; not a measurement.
{"material": "amorphous C₆₂N₁₆Si₁₄H₈ at 2.370 g/cm³", "family": "covalent amorphous films", "design": {"base": "C", "second": "N", "second_percent": 16, "third": "Si", "third_percent": 14, "fourth": "H", "fourth_percent": 8, "packing": 76}, "nominal_atomic_percent": {"C": 62.0, "H": 8.0, "N": 16.0, "Si": 14.0}, "method": "One cell of this glass, which learned potentials quenched from the melt and DFT then relaxed. One cell's values scatter about the glass's. Springs hindered gas molecules from forming while it was hot, and where there is Si they also hinder any O from bonding to C or H. The density is an input. So fast a quench leaves far more dangling bonds than a real film has, and the composition may really crystallise or unmix. VASP then calculated the cells in r²SCAN+rVV10 at one k-point, without spin. A cell counts as relaxed if no force is over 0.15 eV/Å. A learned potential proposes how the ions follow a strain or a field, and directions in which it slides are pinned. That can leave one cell's modulus a fifth too high. The moduli are Voigt's averages, an upper bound. Neighbours are counted within 0.4 Å of the sum of their covalent radii but not across four-membered rings, and their means are over the atoms other than hydrogen. The mean bond length averages each kind of bond's median, and leaves out bonds to hydrogen. The formation energy is from the elements' crystals and molecules, whose runs had their own cutoff and k-meshes, with no correction. The electrons' responses are plain r²SCAN's. The spectrum is of independent electrons on a finer mesh, with the empty bands raised by HSE06's shift. The index is at 633 nm, from ε∞ in a finite field, with that spectrum's dispersion. A defect's absorption can pull a cell's index below √ε∞.", "check_against_measurements": {"summary": "Against measurements on deposited films, at their measured densities, this method's mean error, and its root-mean-square error in a change, were: Young's modulus 15% high and 31% (9 cases, and 4 with no value); index 31% high and 76% (10 cases, and 7 with no value); dielectric constant κ 4% low and 23% (13 cases, and 1 with no value). Over amorphous materials of all sorts, they were 1% high and 2% for 50 bond lengths, and 1% high and 13% for 53 coordination numbers. The index did no better than predicting no change. No formation energy or thermal conductivity was compared.", "properties": {"Young's modulus": {"bar": "missed, with an error in a change of 31%, against a bar of 22% and 143% for predicting no change", "least_change_taken_as_resolved": "37%"}, "dielectric constant κ": {"bar": "missed, with an error in a change of 23%, against a bar of 15% and 40% for predicting no change", "least_change_taken_as_resolved": "27%"}, "mean bond length": {"bar": "missed, with an error in a change of 2.7% among films, against a bar of 2% and 22% for predicting no change", "least_change_taken_as_resolved": "4%"}, "mean coordination number": {"bar": "missed, with an error in a change of 13% (15% among films), against a bar of 10% and 69% for predicting no change", "least_change_taken_as_resolved": "17%"}}, "failed": {"refractive index": "an error in a change of 76%, against a bar of 3.5% and 18% for predicting no change"}}, "atoms_in_the_cell": {"C": 67, "H": 8, "N": 18, "Si": 15}, "density_g_per_cm3": 2.37, "youngs_modulus_gpa": 204.541, "mean_coordination": 3.26, "mean_bond_length_angstrom": 1.582, "formation_energy_ev_per_atom": 0.124, "pressure_gpa": 0.511, "bulk_modulus_gpa": 122.947, "shear_modulus_gpa": 83.641, "hse06_gap_between_levels_at_gamma_ev": 0.656, "failures": ["It gave no response to a field. Its gap in r²SCAN is under 0.25 eV, which is too narrow for a finite field."], "structure_from_the_learned_potential": {"cubic_cell_side_angstrom": 10.136, "positions_angstrom": {"C": [[5.833, 8.456, 0.819], [7.33, 4.56, 0.88], [3.22, 8.995, 0.285], [0.54, 7.362, 3.549], [4.845, 7.036, 6.155], [8.789, 6.728, 2.089], [0.178, 3.555, 2.963], [8.038, 0.086, 8.717], [9.345, 3.201, 5.123], [7.536, 6.911, 1.505], [7.651, 1.205, 7.67], [6.501, 6.513, 7.761], [8.455, 1.694, 2.523], [4.307, 7.856, 8.373], [5.263, 5.893, 5.406], [5.402, 6.026, 0.654], [4.059, 0.075, 0.619], [7.17, 8.191, 1.134], [7.503, 2.06, 3.7], [1.806, 5.333, 4.341], [2.944, 6.068, 4.577], [6.5, 5.219, 5.681], [9.067, 2.02, 7.604], [3.703, 1.587, 0.546], [5.642, 3.434, 4.159], [9.449, 0.368, 2.833], [0.801, 6.404, 0.152], [6.097, 2.379, 3.407], [0.363, 3.317, 4.4], [1.806, 6.469, 7.387], [7.71, 0.009, 10.039], [4.589, 4.893, 0.267], [0.068, 5.015, 2.888], [5.216, 3.727, 10.101], [6.805, 4.018, 4.88], [9.197, 5.389, 2.111], [6.674, 3.788, 10.047], [8.647, 5.526, 7.068], [3.055, 3.163, 4.377], [1.498, 8.126, 4.356], [8.934, 4.12, 7.393], [2.726, 7.497, 4.803], [5.431, 9.82, 0.631], [5.011, 7.344, 0.499], [6.399, 0.563, 0.13], [7.359, 3.171, 9.039], [5.252, 7.105, 7.51], [4.238, 3.918, 4.348], [5.928, 1.578, 9.48], [6.6, 2.155, 8.264], [9.239, 3.118, 6.573], [9.113, 9.156, 2.101], [7.185, 5.754, 6.81], [6.727, 5.797, 1.139], [8.156, 9.19, 1.041], [0.607, 2.688, 1.822], [0.756, 5.945, 3.653], [9.531, 7.821, 2.665], [9.239, 2.934, 2.108], [8.788, 3.277, 8.658], [4.171, 5.334, 4.712], [8.687, 4.248, 1.32], [7.941, 3.192, 4.587], [1.746, 3.882, 4.795], [4.705, 2.328, 9.791], [4.036, 7.908, 9.712], [3.914, 8.073, 5.587]], "H": [[3.727, 2.014, 1.552], [8.976, 6.189, 7.866], [5.514, 1.808, 2.701], [7.01, 6.723, 8.695], [9.2, 5.784, 6.159], [1.772, 3.953, 5.894], [3.512, 5.005, 0.205], [7.824, 1.424, 1.681]], "N": [[1.05, 0.433, 0.473], [7.177, 0.674, 6.357], [2.322, 5.435, 7.455], [1.651, 0.855, 5.486], [2.406, 2.045, 8.224], [5.525, 2.594, 7.222], [9.94, 8.768, 6.49], [0.244, 8.501, 8.968], [2.414, 0.474, 2.948], [2.117, 9.459, 7.556], [6.628, 9.23, 4.154], [1.082, 3.143, 0.493], [0.278, 5.569, 9.577], [10.108, 1.06, 7.742], [9.347, 0.074, 4.271], [4.505, 0.395, 7.458], [4.52, 0.734, 4.839], [1.339, 7.281, 0.79]], "Si": [[9.509, 9.601, 7.994], [0.954, 0.906, 2.124], [3.694, 9.079, 7.192], [1.575, 0.954, 7.186], [7.66, 0.277, 4.712], [3.5, 9.366, 2.308], [5.494, 1.107, 6.251], [4.991, 9.268, 4.244], [0.568, 9.584, 5.116], [2.943, 1.312, 4.416], [1.054, 8.122, 7.501], [4.126, 1.957, 8.089], [1.387, 8.9, 0.076], [9.88, 4.015, 9.976], [1.966, 1.813, 9.934]]}}, "structure_relaxed_by_dft": {"cubic_cell_side_angstrom": 10.136, "positions_angstrom": {"C": [[5.839, 8.473, 0.816], [7.315, 4.56, 0.902], [3.23, 9.012, 0.265], [0.54, 7.38, 3.537], [4.855, 7.034, 6.149], [8.798, 6.74, 2.077], [0.182, 3.57, 2.974], [8.014, 0.081, 8.705], [9.348, 3.192, 5.123], [7.534, 6.916, 1.511], [7.647, 1.205, 7.669], [6.505, 6.481, 7.761], [8.461, 1.692, 2.519], [4.316, 7.844, 8.373], [5.275, 5.888, 5.409], [5.385, 6.035, 0.661], [4.07, 0.097, 0.653], [7.177, 8.193, 1.125], [7.508, 2.059, 3.684], [1.806, 5.342, 4.345], [2.946, 6.077, 4.574], [6.514, 5.191, 5.689], [9.046, 2.018, 7.611], [3.711, 1.6, 0.57], [5.649, 3.448, 4.122], [9.441, 0.389, 2.84], [0.81, 6.389, 0.157], [6.102, 2.383, 3.377], [0.368, 3.315, 4.4], [1.831, 6.456, 7.39], [7.7, 0.009, 10.032], [4.574, 4.907, 0.252], [0.062, 5.026, 2.898], [5.202, 3.731, 10.101], [6.814, 4.01, 4.864], [9.211, 5.401, 2.092], [6.667, 3.783, 10.064], [8.673, 5.525, 7.062], [3.065, 3.163, 4.396], [1.507, 8.141, 4.346], [8.949, 4.117, 7.394], [2.734, 7.504, 4.787], [5.442, 9.838, 0.641], [5.005, 7.361, 0.509], [6.41, 0.593, 0.152], [7.357, 3.167, 9.05], [5.252, 7.084, 7.511], [4.246, 3.922, 4.34], [5.938, 1.599, 9.495], [6.591, 2.169, 8.26], [9.243, 3.112, 6.568], [9.09, 9.182, 2.108], [7.205, 5.736, 6.811], [6.714, 5.795, 1.153], [8.159, 9.207, 1.034], [0.601, 2.701, 1.811], [0.753, 5.959, 3.657], [9.523, 7.836, 2.671], [9.249, 2.941, 2.108], [8.792, 3.258, 8.657], [4.18, 5.338, 4.708], [8.694, 4.251, 1.318], [7.943, 3.173, 4.575], [1.746, 3.888, 4.798], [4.699, 2.337, 9.792], [4.039, 7.914, 9.717], [3.931, 8.078, 5.563]], "H": [[3.731, 2.046, 1.573], [8.994, 6.201, 7.858], [5.509, 1.79, 2.695], [6.997, 6.665, 8.714], [9.229, 5.783, 6.15], [1.774, 3.955, 5.902], [3.493, 5.017, 0.2], [7.834, 1.409, 1.674]], "N": [[1.056, 0.426, 0.488], [7.167, 0.674, 6.353], [2.343, 5.413, 7.44], [1.648, 0.855, 5.498], [2.4, 2.028, 8.237], [5.514, 2.614, 7.205], [9.941, 8.755, 6.492], [0.245, 8.491, 8.973], [2.413, 0.492, 2.956], [2.117, 9.442, 7.555], [6.62, 9.217, 4.158], [1.099, 3.15, 0.497], [0.283, 5.558, 9.573], [10.096, 1.042, 7.736], [9.337, 0.089, 4.278], [4.506, 0.395, 7.459], [4.513, 0.72, 4.838], [1.364, 7.274, 0.783]], "Si": [[9.489, 9.584, 7.997], [0.957, 0.922, 2.136], [3.701, 9.074, 7.195], [1.563, 0.945, 7.201], [7.651, 0.256, 4.719], [3.474, 9.369, 2.291], [5.485, 1.117, 6.244], [4.977, 9.26, 4.236], [0.558, 9.59, 5.117], [2.936, 1.305, 4.427], [1.049, 8.114, 7.503], [4.12, 1.97, 8.087], [1.395, 8.895, 0.082], [9.879, 4.003, 9.971], [1.979, 1.817, 9.954]]}}, "run_times": ["melt and quenches on learned NEPs in LAMMPS, and an anneal on PET-MAD-S 1.6, 6 runs (103 to 108 atoms): 2,994 to 4,985 s each on 4 vCPUs (AMD EPYC, Intel Xeon).", "r²SCAN+rVV10 relaxation in VASP, 5 runs (103 to 108 atoms): 191 to 1,094 s each on 16 vCPUs (AMD EPYC, Intel Xeon).", "r²SCAN response to a field in VASP, 2 runs (107 to 108 atoms): 2,849 to 2,909 s each on 16 vCPUs (AMD EPYC).", "a step, with no result, 2 runs: 6,232 to 10,564 s each on 16 vCPUs (AMD EPYC).", "r²SCAN+rVV10 force constants in VASP, 2 runs (107 to 108 atoms): 541 to 682 s each on 16 vCPUs (AMD EPYC).", "r²SCAN+rVV10 elastic constants in VASP, 4 runs (103 to 108 atoms): 604 to 955 s each on 16 vCPUs (AMD EPYC, Intel Xeon).", "HSE06 levels in VASP, 3 runs (107 to 108 atoms): 88 to 129 s each on 16 vCPUs (AMD EPYC).", "r²SCAN optical spectrum in VASP, 3 runs (107 to 108 atoms): 264 to 536 s each on 16 vCPUs (AMD EPYC, Intel Xeon).", "r²SCAN response to a field in VASP, with no result: 40 s on 16 vCPUs (Intel Xeon).", "r²SCAN+rVV10 elastic constants in VASP, with no result: 280 s on 16 vCPUs (AMD EPYC)."]}